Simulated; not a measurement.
{"fragment": "Rh(acac)3", "formula": "RhC15H21O6", "covered_by": "O*, 8 in the cell, or 5.1 a nm²", "abbreviations": {"acac": "acetylacetonate, C5H7O2"}, "face": "Rh(111)", "about": "Part of a network of reactions for the thermal atomic layer deposition of Rh on itself. The slab was cut from the crystal at rev-vdW-DF2's lattice (a = 3.811 Å), and is 6.6 Å thick, with its lowest 50% of atoms held. In rev-vdW-DF2's tests of this slab with Cl, CO and an adatom, a finer k-mesh than the energies' moved an energy of adsorption by up to 0.01 eV (0.6%), a wider cell (where the site was the same) by 0.04 eV (2.1%), and more held layers by 0.06 eV (3.0%), where the percentages are of those energies' mean size. The clean slab has no moment in rev-vdW-DF2, but r²SCAN+rVV10 has a magnetic state that is 3 meV an atom lower, which isn't used.", "method": "Plane-wave PAW DFT in our DFT code. rev-vdW-DF2 made the structures and vibrations, from starts that learned potentials proposed, and r²SCAN+rVV10, optB88-vdW and RPBE are single points on those structures. optB88-vdW is close kin to rev-vdW-DF2, so their agreement shows little. RPBE has no dispersion, so it binds large fragments too weakly, to the slab and to each other. A star marks what is adsorbed. Energies are electronic, with no zero-point energy unless they say so. PET-MAD ran with D3 dispersion. The slab is Rh100, with its lowest 50 atoms held, in a cell of 1.57 nm² by 30 Å, with a dipole correction. Its k-mesh is 2×2 shifted for structures and 3×3 for energies, which are extrapolated from a Gaussian smearing of 0.2 eV. Each energy had a search for lower electronic states. rev-vdW-DF2's also tested for a magnet, and the other methods have spin only where it found one. In a bond or a structure the slab's atoms are marked (s) and the layer's (l), and z is from the slab's highest atom under the layer alone. Atoms count as bonded within 1.22 times the sum of their covalent radii plus 0.1 Å, and hollows of different stacking aren't told apart. Wavenumbers are with the slab held still, so by the reduced mass the stretch of a bond to one of its atoms is too low, by up to about half where that atom is much the lighter. The layer is held still too, so the stretch of a heavy atom's bond to one of its light atoms can be several times too low. The layer's copies are spectators, and whatever the equation names is added to them. Every structure has that same count, which stay whole on the slab but are arranged anew, and its energy is taken against the layer alone, as its own search arranged it, which needn't be the lowest way. What is added can squeeze the spectators into the rest of a small cell, which can cost more than on a wide face at this coverage. Only a metal atom that is added, bare or in a complex, may bond to spectators, and not if one of its ligands is their like. Any other bond to one counts as another species, and so as another step. Whether such a layer would form, or last at a process's temperature, isn't tested here.", "the_layer_alone_in_rev-vdW-DF2": {"copies_by_their_bonds": {"O to 3 Rh": 8}}, "known_errors": ["Against 9 binding energies of H, O and small molecules on Ru, Rh and Ir, derived from measurements, the mean absolute error was 0.33 eV (29% of the mean size) in rev-vdW-DF2, 0.49 (43%) in r²SCAN+rVV10, 0.33 (29%) in optB88-vdW and 0.29 (25%) in RPBE. In rev-vdW-DF2, all of them were too strong. RPBE's error is mostly that of NH₃ and two alkanes, which it binds too weakly or not at all. In rev-vdW-DF2, 7 differences between them of over 0.2 eV (0.61 on average) were 25% off, and 100% had the right sign. So rev-vdW-DF2 missed our pass mark (0.2 eV and 25%, with differences under 50% off and 85% right in sign). Trends between faces are barely tested. No measured case had a halogen, a precursor or a large ligand, or was on Mo or a compound.", "In all 26 whole reactions that were checked against tabulated enthalpies (of metal halides, carbonyls and RuO₄), all four methods put the way from the gaseous precursor to the film too far uphill, by a mean 1.6 to 1.9 eV a molecule (47% to 57% of the mean size). Their spread doesn't show this error, and how it's shared among the steps is unknown.", "That check is of clean faces. Among spectators only two values were checked, water's binding among O on Ru and CO's barrier to burning among O on Rh (with 0.44 of a layer, against the measured 0.5), and the mean absolute error was 0.18 eV (20% of the mean size) in rev-vdW-DF2, 0.33 (37%) in r²SCAN+rVV10, 0.18 (21%) in optB88-vdW and 0.27 (30%) in RPBE. These are too few for a pass.", "A lower arrangement may exist. A fragment that is no step's reactant has seldom had such a start.", "Of 161 random states and tops on covered faces, a search twice as long from another seed found one lower by over 0.1 eV for 29 (18%), by 1.12 eV at most, and only a higher one for 25. It found one for 1 of the 2 that had none.", "In 14 random cases with no spin in the narrower cells, VASP's r²SCAN+rVV10 gave the saddles' heights over their two ends within 0.008 eV of this program's on average (1.0% of their mean size), and 0.04 eV at worst."], "search": "The learned potential PET-MAD relaxed 56 starts, and then 80 changes to the lowest. The starts brought the free molecule down onto the layer or into a hole in it, or took its poses from the clean face, so a lower form may lie behind a barrier. Another learned potential relaxed the lowest again. DFT relaxed 4 of the proposed structures.", "reaction": "Rh(acac)3(g) → Rh(acac)3*", "its_energy_eV": {"covered": {"rev-vdW-DF2": -1.6, "r²SCAN+rVV10": -2.57, "optB88-vdW": -1.75, "RPBE": 2.88, "range": "5.45 eV, 248% of their mean size (0.97 eV without RPBE)", "signs": "differ, but only by RPBE's"}, "clean": {"rev-vdW-DF2": -2.44, "r²SCAN+rVV10": -3.27, "optB88-vdW": -2.52, "RPBE": 1.55}}, "rise_from_the_clean_face_eV": {"rev-vdW-DF2": 0.84, "r²SCAN+rVV10": 0.7, "optB88-vdW": 0.77, "RPBE": 1.33, "range": "0.63 eV, 69% of their mean size (0.14 eV without RPBE)", "signs": "agree"}, "in_rev-vdW-DF2": {"bonded": "C to 1 Rh (×5); O to 1 Rh (×3)", "bonded_on_the_clean_face": "C to 1 Rh (×5); O to 1 Rh (×3)", "bonds_to_the_slab_Å": {"C8–Rh(s)": [2.21], "C10–Rh(s)": [2.2], "O15–Rh(s)": [2.02], "C34–Rh(s)": [2.19], "O35–Rh(s)": [2.09], "C36–Rh(s)": [2.16], "C38–Rh(s)": [2.23], "O43–Rh(s)": [2.15]}, "own_bonds_Å": {"C2–C6": 1.5, "Rh1–O7": 2.02, "C6–O7": 1.27, "C6–C8": 1.46, "C8–C10": 1.49, "C10–C11": 1.52, "Rh1–O15": 2.08, "C10–O15": 1.4, "C16–C20": 1.51, "Rh1–O21": 2.01, "C20–O21": 1.29, "C20–C22": 1.4, "C22–C24": 1.41, "C24–C25": 1.5, "Rh1–O29": 2.0, "C24–O29": 1.28, "C30–C34": 1.51, "Rh1–O35": 2.06, "C34–O35": 1.4, "C34–C36": 1.47, "C36–C38": 1.44, "C38–C39": 1.51, "Rh1–O43": 2.07, "C38–O43": 1.38}, "bader_charge_e": -0.42, "bader_charges_e": {"Rh1": 1.37, "C2": 0.01, "C6": 0.79, "O7": -1.04, "C8": -0.12, "C10": 0.42, "C11": 0.02, "O15": -0.95, "C16": 0.02, "C20": 0.71, "O21": -1.04, "C22": -0.05, "C24": 0.76, "C25": 0.02, "O29": -1.03, "C30": 0.01, "C34": 0.43, "O35": -0.96, "C36": -0.07, "C38": 0.48, "C39": 0.01, "O43": -0.98}, "work_function_eV": {"the_layer_alone": 6.08, "with_it": 4.33}, "wavenumbers_cm-1": "27 53 61 68 87 100 105 108 112 117 125 152 164 172 174 183 185 203 214 218 231 237 242 246 254 259 263 265 268 298 314 321 335 373 384 394 426 431 433 454 462 475 505 537 544 559 581 594 628 636 649 654 673 685 768 802 804 817 824 899 908 928 928 939 941 984 987 989 997 1001 1003 1010 1013 1017 1020 1047 1064 1138 1160 1180 1187 1187 1237 1256 1325 1338 1339 1341 1346 1348 1351 1378 1392 1396 1398 1409 1413 1415 1417 1420 1422 1422 1427 1433 1450 1469 1503 1537 2789 2897 2921 2925 2928 2939 2945 2953 2990 2999 3005 3007 3011 3031 3035 3042 3044 3051 3055 3056 3113", "to_the_nearest_spectators_Å": ["H33–O(l) 2.23", "H9–O(l) 2.50", "H37–O(l) 2.58"], "structure_Å": "Rh1 0.00 0.00 3.04; C2 -3.93 1.27 3.58; H3 -4.56 2.08 3.17; H4 -4.01 1.22 4.67; H5 -4.32 0.32 3.17; C6 -2.50 1.40 3.18; O7 -1.66 0.77 3.90; C8 -2.13 2.30 2.09; H9 -2.84 3.14 2.12; C10 -0.72 2.77 1.98; C11 -0.26 3.81 2.99; H12 0.78 4.12 2.78; H13 -0.91 4.70 2.96; H14 -0.30 3.36 4.00; O15 0.19 1.71 1.88; C16 0.54 -2.80 6.22; H17 1.31 -2.91 6.99; H18 0.51 -3.71 5.60; H19 -0.44 -2.71 6.71; C20 0.77 -1.59 5.34; O21 -0.09 -1.48 4.40; C22 1.86 -0.75 5.59; H23 2.54 -1.05 6.39; C24 2.15 0.46 4.93; C25 3.40 1.22 5.26; H26 3.17 2.29 5.35; H27 3.89 0.86 6.17; H28 4.10 1.12 4.41; O29 1.44 1.00 4.01; C30 -2.51 -2.90 3.01; H31 -2.61 -4.00 2.96; H32 -2.19 -2.62 4.02; H33 -3.48 -2.44 2.80; C34 -1.45 -2.42 2.03; O35 -1.38 -1.03 1.92; C36 -0.14 -3.09 2.09; H37 -0.18 -4.11 2.48; C38 1.17 -2.50 2.09; C39 2.32 -3.26 2.71; H40 2.15 -4.34 2.72; H41 3.28 -3.05 2.18; H42 2.47 -2.88 3.73; O43 1.42 -1.14 2.07; Rh(s) -2.32 1.56 0.02; Rh(s) -0.82 3.79 0.04; Rh(s) 0.46 1.51 -0.12; Rh(s) -2.14 -3.07 0.05; Rh(s) -0.93 -0.75 -0.10; Rh(s) 0.55 -3.12 0.05; Rh(s) 1.78 -0.80 -0.02; O(l) -4.81 -1.55 1.25; O(l) -3.46 5.39 1.25; O(l) 0.47 -6.28 1.25"}, "run_times": ["a search for a fragment's layers with the learned potential PET-MAD (133 atoms): 1,316 s on 16 vCPUs (AMD EPYC).", "anneals by molecular dynamics, and relaxations with a learned potential, and not DFT (108 atoms): 112 s on one shared H100.", "relaxations with a learned potential, and not DFT, 2 runs (108 to 151 atoms): 1 to 2 s each on one shared H100.", "rev-vdW-DF2 relaxation of a slab in our DFT code, 8 runs (108 to 151 atoms): 73 to 2,757 s each on 16 vCPUs (AMD EPYC, Intel Xeon).", "rev-vdW-DF2 single point on a slab in our DFT code, with a search for lower electronic states, 3 runs (108 atoms): 64 to 1,030 s each on 16 vCPUs (AMD EPYC).", "a search for a fragment's poses with the learned potential PET-MAD (143 atoms): 920 s on 16 vCPUs (AMD EPYC).", "a search for a fragment's poses among spectators with the learned potential PET-MAD, 2 runs (151 atoms): 787 to 1,041 s each on 16 vCPUs (AMD EPYC, Intel Xeon).", "r²SCAN+rVV10 single point on a slab in our DFT code, with a search for lower electronic states, 2 runs (108 to 151 atoms): 494 to 649 s each on 16 vCPUs (AMD EPYC, Intel Xeon).", "optB88-vdW single point on a slab in our DFT code, with a search for lower electronic states, 2 runs (108 to 151 atoms): 128 to 195 s each on 16 vCPUs (AMD EPYC).", "RPBE single point on a slab in our DFT code, with a search for lower electronic states, 2 runs (108 to 151 atoms): 121 to 144 s each on 16 vCPUs (AMD EPYC).", "a run of our DFT code that needed more memory (151 atoms): 1,099 s on 16 vCPUs (Intel Xeon).", "rev-vdW-DF2 single point on a slab in our DFT code, with a search for lower electronic states (151 atoms): 532 s on 32 vCPUs (AMD EPYC).", "rev-vdW-DF2 force constants of an adsorbate by finite differences in our DFT code, 8 runs (151 atoms): 1,461 to 2,920 s each on 16 vCPUs (AMD EPYC, Intel Xeon)."]}